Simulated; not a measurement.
{"formula": "YPt3Zn2", "space_group": "P6/mmm", "property": "electric field gradients and quadrupole couplings", "method": {"name": "r²SCAN", "program": "dft", "known_error": "These runs use's own PAW data, which differ from the ground state's."}, "notes": ["The gradients are for atoms at rest. Vzz is the tensor's principal value of largest size. A coupling is the size of eQVzz/h, for the isotope's tabulated quadrupole moment Q (Stone, IAEA, INDC(NDS)-0833, 2021).", "Spin–orbit coupling is left out, which can move the gradients at and beside Pt. In our tests it moved some heavy elements' by next to nothing, and Bi's in Bi₂Se₃ by over half.", "We haven't compared a gradient at Pt with measurement, so the known error doesn't cover it."], "caution": "Some of these results are doubtful; see the notes after them.", "structure": {"cell": {"a": 5.49, "c": 3.979}, "sites": [["Y", "1a", 0, 0, 0], ["Pt", "3g", 0.5, 0, 0.5], ["Zn", "2c", "1/3", "2/3", 0]], "relaxed_in": "r²SCAN", "starting_structure": "a calculated one from the Open Quantum Materials Database"}, "values": {"sites": {"Y": {"Vzz_1e21_V_per_m2": 2.67, "asymmetry": 0.0}, "Pt": {"Vzz_1e21_V_per_m2": -23.2, "asymmetry": 0.55, "Vzz_axis": "at right angles to c"}, "Zn": {"Vzz_1e21_V_per_m2": -7.0, "asymmetry": 0.0, "isotope": "67Zn", "quadrupole_coupling_size_MHz": 20.6, "highest_NQR_line_MHz": 6.19}}}, "ground_state": {"method": "r²SCAN", "program": "dft", "energy_above_hull_meV_per_atom": 54, "magnetic_order": "none"}, "notes_on_the_results": {"notes": ["By Löwdin's projections in the DFT code, Pt's d orbitals hold 9.18 electrons, and dxy + dx²−y² − (dxz + dyz)/2 − dz² is +0.11, with z along the axis of Vzz. These counts move charge from anions to cations, so they compare only between sites with like neighbours, and to about 0.03 electron. A positive imbalance makes Vzz more positive, but uneven p orbitals, which aren't counted, often outweigh it.", "The gradient at Pt is what is left of large parts that cancel.", "At Y and Zn, a coarser mesh of k-points may change the gradient by up to a quarter, or by 0.04 × 10²¹ V/m² where it is small.", "The remaining notes are on the crystal's structure and ground state.", "Another structure of this formula, one built by analogy with a form of YPt₃Al₂, in space group P6_3/mmc, lies 39 meV per atom below the crystal."]}, "run_times": {"this_property": ["r²SCAN single point with electric field gradients (6 atoms, 4,725 k-points): 31 s on 4 vCPUs (Intel Xeon).", "r²SCAN single point with electric field gradients on a coarser k-mesh as a check (6 atoms, 2,304 k-points): 20 s on 4 vCPUs (Intel Xeon).", "r²SCAN single point (6 atoms, 1,053 k-points): 32 s on 4 vCPUs (Intel Xeon).", "Together these used 5.5 vCPU-minutes."]}}